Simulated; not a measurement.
{"material": "amorphous Al₄₆Hf₂₈Si₂₀La₆ oxide", "family": "amorphous high-κ oxides", "design": {"base": "Al", "second": "Si", "second_percent": 20, "third": "Hf", "third_percent": 28, "fourth": "La", "fourth_percent": 6, "nitrogen": 0}, "nominal_atomic_percent": {"Al": 16.79, "Hf": 10.22, "La": 2.19, "O": 63.5, "Si": 7.3}, "method": "One cell of this glass, which learned potentials quenched from the melt and DFT then relaxed. One cell's values scatter about the glass's. Springs kept the hot anions from pairing. So fast a quench leaves more disorder than a real glass has, and the composition may really crystallise or unmix. VASP then calculated the cells in r²SCAN+rVV10 at one k-point, without spin. A cell counts as relaxed if no force is over 0.15 eV/Å. A learned potential proposes how the ions follow a strain or a field, and directions in which it slides are pinned. That can leave one cell's modulus a fifth too high. The moduli are Voigt's averages, an upper bound. Neighbours are counted within 1.32 times the cation's usual distance to its three nearest anions, and their means are over the cations. The mean bond length averages each kind of bond's median. The formation energy is from the elements' crystals and molecules, whose runs had their own cutoff and k-meshes, with no correction. The electrons' responses are plain r²SCAN's. The spectrum is of independent electrons on a finer mesh, with the empty bands raised by HSE06's shift. Tauc's line is fitted where α is 30,000 to 200,000 per cm, and no gap is given where it ends well below the cells' lowest transitions. The index is at 633 nm, from ε∞ in a finite field, with that spectrum's dispersion.", "check_against_measurements": {"summary": "Against measurements on dense films and bulk glasses of oxides and oxynitrides, this method's mean error, and its root-mean-square error in a change, were: density 1% low and 5% (45 cases); Young's modulus 18% low and 21% (29 cases); index 1% high and 3% (34 cases); dielectric constant κ 3% low and 37% (76 cases); Tauc gap 13% low and 23% (31 cases, and 1 with no value). Over amorphous materials of all sorts, they were 1% high and 2% for 50 bond lengths, and 1% high and 13% for 53 coordination numbers. No formation energy or thermal conductivity was compared.", "properties": {"density": {"bar": "met", "least_change_taken_as_resolved": "12%"}, "Young's modulus": {"bar": "missed, with an error in a change of 21% (23% among films), against a bar of 11% and 64% for predicting no change", "least_change_taken_as_resolved": "26%"}, "refractive index": {"bar": "missed, with an error in a change of 4.1% among films, against a bar of 3.5% and 19% for predicting no change", "least_change_taken_as_resolved": "7%"}, "dielectric constant κ": {"bar": "missed, with an error in a change of 37% (45% among films), against a bar of 15% and 90% for predicting no change", "least_change_taken_as_resolved": "57%"}, "Tauc gap": {"bar": "missed, with an error in a change of 23%, against a bar of 9% and 39% for predicting no change", "least_change_taken_as_resolved": "26%"}, "mean bond length": {"bar": "missed, with an error in a change of 2.7% among films, against a bar of 2% and 22% for predicting no change", "least_change_taken_as_resolved": "4%"}, "mean coordination number": {"bar": "missed, with an error in a change of 13% (15% among films), against a bar of 10% and 69% for predicting no change", "least_change_taken_as_resolved": "17%"}}}, "atoms_in_the_cell": {"Al": 16, "Hf": 10, "La": 2, "O": 61, "Si": 7}, "density_g_per_cm3": 5.303, "youngs_modulus_gpa": 135.307, "mean_coordination": 5.171, "mean_bond_length_angstrom": 1.955, "formation_energy_ev_per_atom": -3.349, "static_dielectric_constant": 10.806, "refractive_index": 1.8, "tauc_gap_ev": 5.974, "bulk_modulus_gpa": 112.598, "shear_modulus_gpa": 52.052, "electronic_dielectric_constant": 3.178, "hse06_gap_between_levels_at_gamma_ev": 5.77, "failures": [], "structure_from_the_learned_potential": {"cubic_cell_side_angstrom": 10.478, "positions_angstrom": {"Al": [[9.184, 7.492, 0.721], [2.189, 5.463, 7.021], [5.559, 1.689, 6.473], [8.415, 2.564, 5.583], [9.229, 4.686, 10.008], [6.854, 4.193, 7.731], [9.381, 7.733, 7.636], [1.857, 8.43, 6.869], [4.943, 10.196, 4.504], [3.247, 3.014, 5.268], [3.971, 4.629, 2.784], [9.391, 0.579, 7.864], [7.566, 0.958, 2.626], [1.822, 0.221, 4.341], [4.496, 2.308, 8.819], [2.488, 6.078, 4.429]], "Hf": [[10.168, 10.22, 1.798], [5.747, 9.418, 7.229], [6.006, 3.689, 0.587], [2.471, 0.784, 7.26], [6.044, 6.786, 4.934], [0.919, 1.966, 10.052], [8.414, 9.792, 5.365], [6.179, 8.631, 2.217], [6.802, 0.581, 10.257], [1.54, 8.67, 9.8]], "La": [[9.197, 5.327, 3.14], [3.64, 0.622, 1.444]], "O": [[3.985, 2.525, 7.032], [7.124, 2.032, 1.269], [5.994, 5.536, 6.93], [0.627, 7.886, 8.06], [6.655, 9.071, 9.021], [5.109, 8.461, 4.208], [2.694, 9.343, 8.216], [9.142, 6.424, 6.506], [6.989, 2.831, 6.63], [4.241, 0.015, 6.221], [4.728, 7.705, 7.109], [4.592, 7.589, 1.688], [7.947, 10.097, 1.327], [2.52, 7.171, 0.131], [2.673, 5.922, 2.534], [7.573, 2.424, 3.952], [8.927, 0.161, 3.534], [1.688, 10.273, 0.501], [6.508, 0.295, 5.713], [7.185, 7.196, 3.38], [7.045, 8.323, 6.069], [2.076, 1.712, 5.493], [5.51, 3.671, 2.643], [6.096, 0.08, 3.161], [5.758, 6.599, 9.296], [3.467, 0.182, 3.696], [4.325, 5.07, 0.992], [9.418, 3.966, 5.689], [9.794, 8.448, 5.01], [1.569, 9.828, 5.903], [8.558, 4.535, 8.199], [0.626, 5.011, 7.558], [0.596, 0.848, 8.263], [2.459, 4.569, 5.535], [2.098, 2.64, 1.125], [9.621, 7.874, 2.448], [10.007, 1.37, 0.844], [0.03, 3.588, 9.734], [5.388, 9.843, 0.684], [8.268, 1.083, 9.046], [6.94, 4.828, 4.497], [3.516, 5.571, 8.141], [7.693, 4.512, 0.346], [2.326, 6.99, 6.028], [9.145, 1.112, 6.16], [5.075, 2.644, 4.889], [4.364, 5.697, 4.246], [10.149, 8.827, 0.129], [7.353, 7.59, 0.725], [9.009, 9.419, 7.341], [5.034, 1.954, 0.029], [2.83, 1.73, 9.094], [9.789, 5.885, 0.707], [1.105, 9.261, 3.27], [0.255, 3.782, 2.875], [1.085, 1.241, 3.043], [5.592, 0.913, 8.211], [0.75, 6.54, 4.0], [5.699, 3.711, 8.959], [2.907, 3.269, 3.395], [8.476, 7.179, 9.078]], "Si": [[3.504, 6.527, 1.229], [1.463, 2.786, 2.622], [6.995, 7.599, 9.616], [4.912, 6.307, 7.914], [9.632, 4.965, 6.952], [6.26, 3.442, 4.07], [0.161, 8.018, 3.725]]}}, "structure_relaxed_by_dft": {"cubic_cell_side_angstrom": 10.471, "positions_angstrom": {"Al": [[9.201, 7.501, 0.675], [2.181, 5.465, 7.024], [5.549, 1.676, 6.464], [8.409, 2.554, 5.57], [9.219, 4.67, 10.002], [6.845, 4.193, 7.708], [9.382, 7.745, 7.632], [1.876, 8.431, 6.865], [4.954, 10.166, 4.51], [3.24, 3.017, 5.263], [3.961, 4.627, 2.766], [9.37, 0.574, 7.851], [7.577, 0.957, 2.619], [1.83, 0.211, 4.344], [4.489, 2.326, 8.814], [2.482, 6.069, 4.426]], "Hf": [[10.188, 10.205, 1.808], [5.744, 9.416, 7.249], [6.003, 3.692, 0.587], [2.471, 0.795, 7.26], [6.051, 6.77, 4.922], [0.903, 1.944, 10.056], [8.398, 9.773, 5.346], [6.205, 8.629, 2.221], [6.772, 0.571, 10.247], [1.558, 8.706, 9.782]], "La": [[9.156, 5.315, 3.044], [3.643, 0.691, 1.485]], "O": [[3.987, 2.521, 7.026], [7.099, 2.023, 1.274], [5.98, 5.538, 6.908], [0.634, 7.912, 8.05], [6.624, 9.059, 9.054], [5.109, 8.433, 4.185], [2.712, 9.363, 8.203], [9.097, 6.431, 6.527], [6.971, 2.833, 6.604], [4.25, 0.017, 6.219], [4.705, 7.721, 7.163], [4.674, 7.51, 1.659], [7.926, 10.083, 1.328], [2.551, 7.213, 0.114], [2.68, 5.939, 2.517], [7.561, 2.414, 3.947], [8.937, 0.168, 3.53], [1.702, 10.306, 0.496], [6.514, 0.287, 5.725], [7.232, 7.209, 3.399], [7.017, 8.306, 6.071], [2.083, 1.704, 5.482], [5.49, 3.661, 2.632], [6.125, 0.068, 3.187], [5.788, 6.556, 9.293], [3.482, 0.165, 3.707], [4.299, 5.031, 0.962], [9.397, 3.96, 5.711], [9.784, 8.429, 5.01], [1.576, 9.826, 5.902], [8.529, 4.548, 8.212], [0.612, 5.038, 7.563], [0.583, 0.808, 8.273], [2.451, 4.565, 5.54], [2.071, 2.671, 1.117], [9.635, 7.886, 2.417], [9.984, 1.371, 0.874], [10.469, 3.554, 9.7], [5.352, 9.851, 0.718], [8.241, 1.081, 9.03], [6.932, 4.827, 4.463], [3.516, 5.549, 8.14], [7.718, 4.513, 0.426], [2.337, 6.988, 6.024], [9.138, 1.1, 6.147], [5.057, 2.634, 4.875], [4.358, 5.681, 4.238], [10.166, 8.847, 0.115], [7.368, 7.583, 0.742], [8.957, 9.416, 7.336], [5.033, 1.964, 0.024], [2.816, 1.762, 9.085], [9.81, 5.889, 0.673], [1.112, 9.248, 3.287], [0.217, 3.747, 2.892], [1.112, 1.224, 3.032], [5.573, 0.912, 8.221], [0.749, 6.52, 3.99], [5.711, 3.712, 8.952], [2.895, 3.267, 3.389], [8.499, 7.213, 9.1]], "Si": [[3.52, 6.518, 1.201], [1.447, 2.785, 2.623], [6.998, 7.586, 9.629], [4.909, 6.3, 7.919], [9.61, 4.975, 6.957], [6.248, 3.431, 4.058], [0.158, 7.999, 3.722]]}}, "run_times": ["melt and quench on the learned potential PET-MAD-S 1.6 (with VASP's single points, to correct its pressure), 6 runs (96 to 104 atoms): 9,882 to 11,354 s each on 4 vCPUs (AMD EPYC).", "r²SCAN+rVV10 relaxation in VASP, 6 runs (96 to 104 atoms): 275 to 551 s each on 16 vCPUs (AMD EPYC, Intel Xeon).", "r²SCAN response to a field in VASP, 4 runs (96 to 101 atoms): 1,489 to 2,055 s each on 16 vCPUs (AMD EPYC).", "r²SCAN+rVV10 force constants in VASP, 4 runs (96 to 101 atoms): 424 to 991 s each on 16 vCPUs (AMD EPYC, Intel Xeon).", "r²SCAN+rVV10 elastic constants in VASP, 6 runs (96 to 104 atoms): 784 to 2,797 s each on 16 vCPUs (AMD EPYC).", "HSE06 levels in VASP, 4 runs (96 to 101 atoms): 220 to 248 s each on 16 vCPUs (AMD EPYC).", "r²SCAN optical spectrum in VASP, 4 runs (96 to 101 atoms): 485 to 686 s each on 16 vCPUs (AMD EPYC)."]}